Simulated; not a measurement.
{"step": "Cu(acac)* + O* → Cu(CH3C(O)CHC(CH2)O)* + OH*", "abbreviations": {"acac": "acetylacetonate, C5H7O2"}, "face": "Cu(111)", "about": "Part of a network of reactions for the thermal atomic layer deposition of Cu on itself. The slab was cut from the crystal at rev-vdW-DF2's lattice (a = 3.608 Å), and is 6.2 Å thick, with its lowest 50% of atoms held. In rev-vdW-DF2's tests of this slab with Cl, CO and an adatom, a finer k-mesh than the energies' moved an energy of adsorption by up to 0.02 eV (1.4%), a wider cell (where the site was the same) by 0.03 eV (2.2%), and more held layers by 0.04 eV (3.0%), where the percentages are of those energies' mean size.", "method": "Plane-wave PAW DFT in our DFT code. rev-vdW-DF2 made the structures and vibrations, from starts that learned potentials proposed, and r²SCAN+rVV10, optB88-vdW and RPBE are single points on those structures. optB88-vdW is close kin to rev-vdW-DF2, so their agreement shows little, and RPBE has no dispersion, so it binds large fragments too weakly. A star marks what is adsorbed. Each fragment is alone in its cell on a clean face, where a film that grows is crowded and rough. Energies are electronic, with no zero-point energy unless they say so. The slab is Cu64, with its lowest 32 atoms held, in a cell of 0.90 nm² by 25 Å, with a dipole correction. Its k-mesh is 2×2 shifted for structures and 4×4 shifted for energies, which are extrapolated from a Gaussian smearing of 0.2 eV. Each energy had a search for lower electronic states. rev-vdW-DF2's also tested for a magnet, and the other methods have spin only where it found one. Wavenumbers are with the slab held still, so by the reduced mass the stretch of a bond to one of its atoms is too low, by up to about half where that atom is much the lighter. Reactants and products are each at their lowest found, and apart, from runs that aren't among those timed here. Atoms count as bonded within 1.22 times the sum of their covalent radii plus 0.1 Å, and hollows of different stacking aren't told apart.", "search": "The learned potential PET-MAD began 18 scans and 40 guesses with the bonds half made, and refined the lowest, which it also tried at 24 other places. Another learned potential climbed from 32 copies of the lowest tops. DFT tried 3 of the lowest paths, and a lower one may exist. Moves between sites and conformers are taken to be faster than the step. One calculator jumped between all these structures, which is the likely cause of any warning on its trajectory's energy.", "known_errors": ["Against 15 barriers of small molecules on Ru, Rh, Ir and NiAl, derived from measurements (three are those of functionals that match molecular beams, one of them RPBE), the mean absolute error was 0.41 eV (46% of the mean size) in rev-vdW-DF2, 0.50 (55%) in r²SCAN+rVV10, 0.35 (39%) in optB88-vdW and 0.16 (18%) in RPBE. On average rev-vdW-DF2 put the 7 from the gas 0.56 eV (77%) too low, the 5 splittings on the surface 0.29 eV (31%) too low and the 3 recombinations 0.28 eV (22%) too high. In rev-vdW-DF2, 29 differences between them of over 0.2 eV (0.87 on average) were 58% off, and 86% had the right sign. So rev-vdW-DF2 missed our pass mark (0.2 eV and 25%, with differences under 50% off and 85% right in sign). RPBE met it. Trends between faces are barely tested. No measured case had a halogen, a precursor or a large ligand, or was on Mo or a silicide.", "In all 26 whole reactions that were checked against tabulated enthalpies (of metal halides, carbonyls and RuO₄), all four methods put the way from the gaseous precursor to the film too far uphill, by a mean 1.6 to 1.9 eV a molecule (47% to 57% of the mean size). Their spread doesn't show this error, and how it's shared among the steps is unknown.", "A random 162 steps were searched again on PET-MAD alone, about three times as hard and from another seed. In rev-vdW-DF2 its top was over 0.1 eV lower (about 14% of a typical barrier) in 24, and that much higher in 11. Only 10 of the lower ones were converged saddles that lead to the products, and those were at most 0.5 eV lower.", "As a test of the program alone, VASP made r²SCAN+rVV10 single points on the same structures for 1099 steps of smaller fragments without spin. Its barriers differed from our DFT code's by a mean 0.004 eV (0.6% of their mean size), and by at most 0.03."], "outcome": "The top is a saddle that was converged on DFT's forces, with a negative curvature along its mode. DFT relaxations from its two sides gave the structures before and after it. Those could stop at 0.05 eV/Å, so either may be a shelf and no true minimum.", "top_above_the_reactants_eV": {"rev-vdW-DF2": 0.64, "r²SCAN+rVV10": 0.59, "optB88-vdW": 0.66, "RPBE": 1.28, "range": "0.69 eV, 87% of their mean size (0.07 eV without RPBE)"}, "reaction_energy_eV": {"rev-vdW-DF2": 0.03, "r²SCAN+rVV10": -0.2, "optB88-vdW": 0.08, "RPBE": 0.77, "range": "0.97 eV, 359% of their mean size (0.28 eV without RPBE)", "signs": "differ"}, "rates": {"about": "By transition-state theory, at kT/h over the highest in free energy of the top and the two sides, with no tunnelling, diffusion or count of equivalent paths. Where two fragments meet, a constant is per site, and is to be multiplied by both coverages. The adsorbate's atoms vibrate harmonically on a rigid slab, with imaginary modes and those under 50 cm⁻¹ raised to that, which understates the entropy of what is loosely bound.", "°C": [200, 300, 400], "forward": {"rev-vdW-DF2_zero_point_change_to_the_top_eV": -0.16, "rev-vdW-DF2_prefactor_over_the_top_at_300_°C_per_s": "3.0e+11", "log10_rate_constant_per_s": {"rev-vdW-DF2": [6.4, 7.3, 7.9], "r²SCAN+rVV10": [6.9, 7.7, 8.3], "optB88-vdW": [6.1, 7.1, 7.7], "RPBE": [-0.4, 1.6, 3.1], "range": [7.3, 6.1, 5.2], "range_without_RPBE": [0.8, 0.6, 0.6]}}, "backward": {"rev-vdW-DF2_zero_point_change_to_the_top_eV": -0.11, "rev-vdW-DF2_prefactor_over_the_top_at_300_°C_per_s": "2.6e+12", "log10_rate_constant_per_s": {"rev-vdW-DF2": [7.1, 8.0, 8.7], "r²SCAN+rVV10": [5.2, 6.5, 7.3], "optB88-vdW": [7.4, 8.2, 8.9], "RPBE": [8.2, 8.9, 9.4], "range": [3.0, 2.4, 2.1], "range_without_RPBE": [2.2, 1.7, 1.6]}}}, "in_rev-vdW-DF2": {"apart": {"Cu(acac)*": "Cu to 3 Cu; O to 1 Cu", "O*": "O to 3 Cu", "Cu(CH3C(O)CHC(CH2)O)*": "Cu to 3 Cu; C to 1 Cu (×2); O to 1 Cu", "OH*": "O to 3 Cu"}, "along_the_path": {"before": {"eV_against_the_top_on_the_structures_mesh": -0.56, "parting_C11–H13_Å": 1.1, "forming_H13–O16_Å": 2.4, "bonded": "Cu to 3 Cu; C to 1 Cu; O to 3 Cu"}, "top": {"eV_against_the_top_on_the_structures_mesh": 0.0, "parting_C11–H13_Å": 1.42, "forming_H13–O16_Å": 1.19, "bonded": "Cu to 3 Cu; C to 1 Cu; O to 1 Cu; O to 3 Cu"}, "after": {"eV_against_the_top_on_the_structures_mesh": -0.11, "parting_C11–H13_Å": 1.92, "forming_H13–O16_Å": 1.0, "bonded": "Cu to 4 Cu; C to 1 Cu; O to 1 Cu; O to 3 Cu"}}, "at_the_top": {"bonds_to_the_slab_Å": {"Cu1–Cu(s)": [2.34, 2.39, 2.66], "C8–Cu(s)": [2.21], "O15–Cu(s)": [2.15], "O16–Cu(s)": [1.96, 1.96, 1.96]}, "own_bonds_Å": {"C2–C6": 1.51, "Cu1–O7": 1.99, "C6–O7": 1.27, "C6–C8": 1.45, "C8–C10": 1.47, "C10–C11": 1.41, "Cu1–O15": 2.08, "C10–O15": 1.31, "H13–O16": 1.19}, "bader_charge_e": -1.1, "bader_charges_e": {"Cu1": 0.46, "C2": 0.0, "C6": 0.81, "O7": -1.13, "C8": -0.17, "C10": 0.68, "C11": -0.17, "O15": -1.13, "O16": -1.05}, "work_function_eV": {"clean": 5.02, "with_it": 4.56}, "d_band_centre_of_the_bonded_atoms_when_clean_eV": -2.44, "largest_move_of_a_slab_atom_Å": 0.25, "wavenumbers_cm-1": "1060i 52 66 75 98 128 136 151 170 191 210 226 269 279 312 343 378 436 535 555 577 611 649 693 829 898 904 942 984 991 999 1157 1195 1214 1278 1299 1336 1385 1403 1421 1477 1483 2935 2999 3019 3028 3033 3111", "structure_Å": "Cu1 0.00 0.00 1.84; C2 1.30 3.74 3.31; H3 1.27 3.74 4.42; H4 0.99 4.72 2.95; H5 2.34 3.54 3.01; C6 0.40 2.63 2.82; O7 0.87 1.46 2.87; C8 -0.95 2.98 2.43; H9 -1.22 3.99 2.75; C10 -2.01 1.99 2.69; C11 -3.18 2.33 3.38; H12 -3.19 3.27 3.95; H13 -4.04 2.52 2.27; H14 -3.74 1.50 3.82; O15 -1.89 0.77 2.21; O16 -4.62 2.54 1.23; Cu(s) -0.82 -1.23 -0.04; Cu(s) 1.69 -1.12 0.12; Cu(s) 0.52 1.10 -0.16; Cu(s) -0.79 3.28 0.25; Cu(s) -2.03 0.96 0.08; Cu(s) -3.31 3.32 -0.01; Cu(s) -4.65 0.97 0.07; Cu(s) -5.99 3.33 0.07"}}, "run_times": ["a search for a fragment's poses with the learned potential PET-MAD (79 atoms): 973 s on 16 vCPUs (AMD EPYC).", "a search for a step's saddles with the learned potential PET-MAD (80 atoms): 931 s on 16 vCPUs (AMD EPYC).", "rev-vdW-DF2 search for a saddle and its ends in our DFT code, with the learned potential PET-MAD choosing the steps (80 atoms): 1,056 s on 16 vCPUs (Intel Xeon).", "rev-vdW-DF2 relaxation of a slab in our DFT code (64 atoms): 33 s on 16 vCPUs (AMD EPYC).", "rev-vdW-DF2 single point on a slab in our DFT code, with a search for lower electronic states, 3 runs (64 to 80 atoms): 22 to 346 s each on 16 vCPUs (AMD EPYC).", "r²SCAN+rVV10 single point on a slab in our DFT code, with a search for lower electronic states, 2 runs (64 to 80 atoms): 210 to 367 s each on 16 vCPUs (AMD EPYC, Intel Xeon).", "optB88-vdW single point on a slab in our DFT code, with a search for lower electronic states, 2 runs (64 to 80 atoms): 73 to 117 s each on 16 vCPUs (AMD EPYC, Intel Xeon).", "RPBE single point on a slab in our DFT code, with a search for lower electronic states, 2 runs (64 to 80 atoms): 50 to 66 s each on 16 vCPUs (AMD EPYC).", "searches for saddles and their ends with a learned potential, and not DFT (80 atoms): 7 s on one shared H100.", "rev-vdW-DF2 force constants of an adsorbate by finite differences in our DFT code, 3 runs (80 atoms): 337 to 857 s each on 16 vCPUs (AMD EPYC, Intel Xeon)."]}